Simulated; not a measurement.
{"material": "amorphous SiO₂/largely crystalline HfO₂ with an oxide layer of 50% Ce and 50% Cs, at 3.6×10¹⁴ cations/cm²", "family": "thinner and thicker dipole layers between amorphous silica and largely crystalline hafnia", "design": {"dopant": "Ce", "codopant": "Cs", "share": 50, "cations": 4}, "added_cations_1e14_per_cm2": {"Ce": 1.81, "Cs": 1.81}, "method": "Learned potentials made this structure. NEP89 quenched the two films, and PET-MAD relaxed them, and then, with every mass set to 25 u, melted the middle of the stack at 5000 K, held it at 3200 K for 4.5 ps, cooled it to 1400 K in 9 ps and then to 100 K, and relaxed it. r²SCAN at 500 eV (PAW, Γ point, dipole correction) then relaxed it for up to 12 steps, towards 0.12 eV/Å. Atoms tagged 0 stayed where the potentials put them, and those tagged 2 moved as one body. The undoped stacks' and crystalline oxides' values were calculated beforehand in the DFT code, with the same PAW files. A threshold shift is the vacuum step of a blank, which is the same stack with a layer of HfO₂, less this stack's. The blank's layer has as many cations as this one. What HSE06 adds to the blank is taken from a blank with eight. No cell was tested for whether bonds still join the silica to the hafnia.", "check_against_measurements": "At this dose the method failed its check. With La, Al and Y, mean shifts from the blank were 0.165 V off, where predicting no shift gives 0.166, though the three came out in the measured order. From the stack with no layer, which wasn't the check's zero, they were 0.05 V off. The measured values were interpolated or scaled from other doses, and the other elements and quantities are unchecked at this one. No measured shift was compared for Ce. No measured shift was compared for Cs.", "limits": "There is no silicon channel, gate metal or fixed charge, and the layer was put at the interface by hand. The potentials have no explicit long-range electrostatics. PET-MAD's energies favour large dipoles more than r²SCAN's do, so it probably exaggerates differences between layers. The slab's free faces can set its gap. The melt's height is fixed by an assumed volume for each oxide, which the added thickness mostly repeats.", "note": "This is one small glass. Its step scatters from glass to glass by 0.6 to 1.2 V, depending on the layer, so only the mean of many is a prediction. A state's shares are as the DFT code divides it among the atoms, and another division would give other shares.", "zero_of_the_shifts": "The blank only adds HfO₂ to HfO₂, which should shift nothing, yet its vacuum step lies 0.21 ± 0.05 V from that of the stack with no layer, for an unknown cause. So the zero of these shifts is unsure by about that much, and those from the blank were mostly more negative than the measured ones.", "threshold_shift_of_all_cells_V": {"mean": -0.886, "standard_error": 0.075, "cells": 119, "mean_from_the_stack_with_no_layer": -0.658}, "r2SCAN": {"vacuum_step_hafnia_less_silica_eV": 1.469, "slab_gap_eV": 1.895, "highest_filled_state_shares": {"O": 0.95, "Si": 0.0, "Hf": 0.04, "Ce": 0.0, "Cs": 0.0}, "lowest_empty_state_shares": {"O": 0.05, "Si": 0.0, "Hf": 0.0, "Ce": 0.94, "Cs": 0.0}, "threshold_shift_V": -2.871, "largest_force_left_eV_per_angstrom": 0.111, "dopants": {"Ce": {"effective_coordination_number": 4.55, "oxygen_bond_angstrom": 2.18, "share_of_its_oxygens_on_Si": 0.0, "share_of_its_oxygens_on_Hf": 1.0}, "Cs": {"effective_coordination_number": 5.31, "oxygen_bond_angstrom": 3.022, "share_of_its_oxygens_on_Si": 0.17, "share_of_its_oxygens_on_Hf": 0.83}}, "Si_O_Si_bridges": 48, "oxygens_on_one_Si": 0, "O_O_bonds": 0}, "structure_from_the_learned_potentials": {"cell_angstrom": [10.5, 10.5, 28.0], "elements": "O O O Si O Si Si Si Si O O O Si O O Si O O Si O Si O O Si O Si O Si O Si O O O O O Si O O Si O Si O O O O O O Si O O O O O O O Si O Si Si Si Si O Si O O O O O Si O O O O Hf O Hf Hf O O O O O O O O O Hf Hf O O O Hf O Hf O O O O Hf O Hf O O O Hf O Hf Hf O O O O Hf Hf Hf O Hf Hf O Hf O O O Hf Hf Hf O O O Hf O Hf O O O O O O O O Hf O O O Ce O Ce O Cs Cs O O O", "tags": "101001111001011111000011000010001111110101010010000100011110101101010100221221221222211121211122222122112111212212211112111122121221112121111222111111111", "positions_angstrom": [[2.855, 5.296, 10.043], [8.64, 5.703, 7.396], [2.198, 9.799, 9.044], [5.654, 4.928, 6.586], [6.681, 10.021, 8.696], [5.95, 0.933, 8.948], [0.608, 4.213, 11.676], [2.503, 6.362, 11.232], [1.62, 4.817, 9.067], [6.353, 4.644, 8.033], [8.553, 8.902, 7.278], [1.308, 2.824, 12.081], [1.719, 0.686, 8.377], [8.175, 0.995, 11.865], [8.117, 6.212, 11.764], [9.194, 10.354, 11.284], [4.614, 0.649, 9.845], [0.202, 0.332, 11.638], [2.967, 1.622, 5.808], [2.766, 3.223, 5.497], [8.082, 9.222, 8.775], [2.188, 3.916, 7.866], [7.915, 7.839, 9.626], [1.401, 1.379, 11.299], [8.873, 7.211, 5.249], [7.969, 4.474, 8.243], [9.904, 9.843, 5.237], [2.728, 4.519, 6.45], [9.596, 4.226, 12.179], [0.227, 0.651, 5.778], [0.451, 7.987, 6.618], [4.494, 1.259, 5.314], [7.164, 3.558, 11.916], [9.085, 10.163, 9.668], [8.34, 4.513, 9.79], [2.78, 8.326, 9.228], [1.417, 1.604, 9.687], [6.251, 7.848, 11.66], [8.563, 2.838, 5.855], [2.877, 0.984, 11.83], [8.208, 5.837, 5.825], [6.839, 1.938, 9.865], [2.876, 1.287, 7.402], [5.529, 1.506, 12.132], [8.455, 3.114, 7.469], [5.592, 3.574, 5.721], [1.444, 5.549, 12.207], [9.53, 8.482, 6.064], [0.432, 0.506, 7.393], [6.58, 5.996, 5.778], [1.726, 0.815, 5.116], [1.879, 7.65, 10.443], [4.114, 5.325, 6.712], [0.811, 6.047, 8.405], [7.326, 1.817, 5.44], [7.79, 7.706, 11.236], [4.46, 9.56, 12.055], [4.374, 0.551, 11.457], [4.707, 8.121, 11.382], [1.43, 6.865, 7.153], [6.954, 1.992, 11.479], [1.761, 5.754, 6.001], [8.265, 4.648, 11.381], [0.544, 4.173, 10.063], [8.563, 4.352, 5.169], [0.962, 1.251, 14.286], [5.712, 1.647, 7.553], [4.306, 8.232, 9.803], [5.797, 2.002, 5.982], [8.725, 8.886, 11.909], [2.737, 7.598, 7.783], [9.898, 2.016, 5.474], [8.271, 3.027, 21.071], [9.745, 10.026, 22.455], [8.173, 1.818, 15.302], [9.747, 3.026, 22.456], [1.908, 8.276, 21.352], [6.541, 8.273, 19.194], [0.541, 4.774, 22.823], [3.021, 6.526, 21.068], [9.452, 3.138, 17.173], [5.742, 6.528, 20.874], [8.6, 1.277, 22.884], [3.349, 4.776, 22.882], [8.269, 6.529, 21.072], [1.616, 10.038, 17.227], [5.46, 3.0, 18.802], [0.149, 10.143, 18.628], [0.54, 8.276, 22.826], [9.621, 8.404, 18.548], [5.741, 10.026, 20.875], [2.605, 8.245, 17.261], [9.731, 0.36, 16.799], [0.075, 6.7, 18.762], [0.494, 3.025, 20.868], [5.789, 1.276, 22.831], [3.023, 3.026, 21.067], [8.6, 8.278, 22.884], [4.495, 3.025, 22.458], [1.651, 1.295, 19.202], [7.158, 1.277, 21.359], [3.348, 1.277, 22.881], [6.849, 6.092, 17.032], [3.959, 3.089, 17.362], [7.16, 4.777, 21.358], [1.562, 6.345, 17.449], [5.792, 6.459, 18.672], [5.706, 10.093, 18.714], [0.492, 10.025, 20.869], [7.039, 4.835, 19.283], [0.492, 6.526, 20.869], [8.601, 4.779, 22.883], [10.084, 1.969, 15.524], [7.156, 8.277, 21.361], [1.91, 4.774, 21.352], [1.39, 2.424, 16.897], [3.107, 4.91, 17.695], [0.329, 2.96, 18.746], [6.87, 3.138, 17.349], [4.492, 10.026, 22.459], [1.668, 8.235, 19.156], [1.863, 7.764, 15.404], [1.796, 4.452, 19.158], [8.253, 4.767, 17.62], [1.909, 1.276, 21.352], [9.745, 6.526, 22.455], [6.888, 1.328, 19.257], [5.789, 4.775, 22.828], [4.416, 1.232, 18.963], [4.492, 6.525, 22.458], [5.744, 3.025, 20.874], [2.994, 1.081, 17.513], [9.536, 1.336, 19.05], [4.554, 4.822, 19.094], [3.347, 8.276, 22.88], [4.091, 6.798, 17.587], [0.54, 1.277, 22.823], [4.097, 9.606, 17.59], [9.699, 4.852, 19.06], [6.827, 10.372, 17.137], [8.038, 1.391, 17.466], [3.02, 10.026, 21.068], [8.269, 10.027, 21.071], [5.788, 8.276, 22.833], [2.394, 2.669, 14.697], [0.399, 3.856, 14.723], [0.878, 5.933, 15.314], [2.758, 4.807, 15.594], [5.917, 3.733, 14.78], [8.182, 8.496, 15.601], [3.813, 6.903, 12.023], [9.636, 6.082, 16.74], [3.541, 1.254, 15.524]]}, "structure_after_r2SCAN": {"cell_angstrom": [10.5, 10.5, 28.0], "elements": "O O O Si O Si Si Si Si O O O Si O O Si O O Si O Si O O Si O Si O Si O Si O O O O O Si O O Si O Si O O O O O O Si O O O O O O O Si O Si Si Si Si O Si O O O O O Si O O O O Hf O Hf Hf O O O O O O O O O Hf Hf O O O Hf O Hf O O O O Hf O Hf O O O Hf O Hf Hf O O O O Hf Hf Hf O Hf Hf O Hf O O O Hf Hf Hf O O O Hf O Hf O O O O O O O O Hf O O O Ce O Ce O Cs Cs O O O", "tags": "101001111001011111000011000010001111110101010010000100011110101101010100221221221222211121211122222122112111212212211112111122121221112121111222111111111", "positions_angstrom": [[2.873, 5.308, 10.016], [8.64, 5.703, 7.396], [2.195, 9.784, 9.007], [5.654, 4.928, 6.586], [6.681, 10.021, 8.696], [5.953, 0.934, 8.956], [0.627, 4.182, 11.701], [2.513, 6.351, 11.229], [1.622, 4.815, 9.078], [6.353, 4.644, 8.033], [8.553, 8.902, 7.278], [1.337, 2.801, 12.068], [1.719, 0.686, 8.377], [8.205, 0.999, 11.818], [8.161, 6.208, 11.741], [9.214, 10.34, 11.269], [4.621, 0.637, 9.842], [0.229, 0.287, 11.596], [2.967, 1.622, 5.808], [2.766, 3.223, 5.497], [8.082, 9.222, 8.775], [2.188, 3.916, 7.866], [7.921, 7.83, 9.601], [1.42, 1.352, 11.321], [8.873, 7.211, 5.249], [7.969, 4.474, 8.243], [9.904, 9.843, 5.237], [2.728, 4.519, 6.45], [9.607, 4.199, 12.163], [0.227, 0.651, 5.778], [0.451, 7.987, 6.618], [4.494, 1.259, 5.314], [7.168, 3.555, 11.898], [9.094, 10.157, 9.646], [8.348, 4.504, 9.781], [2.786, 8.322, 9.233], [1.433, 1.589, 9.69], [6.267, 7.815, 11.618], [8.563, 2.838, 5.855], [2.903, 0.961, 11.811], [8.208, 5.837, 5.825], [6.842, 1.948, 9.851], [2.876, 1.287, 7.402], [5.56, 1.479, 12.118], [8.455, 3.114, 7.469], [5.592, 3.574, 5.721], [1.468, 5.522, 12.188], [9.53, 8.482, 6.064], [0.432, 0.506, 7.393], [6.58, 5.996, 5.778], [1.726, 0.815, 5.116], [1.887, 7.642, 10.44], [4.114, 5.325, 6.712], [0.811, 6.047, 8.405], [7.326, 1.817, 5.44], [7.809, 7.692, 11.216], [4.488, 9.541, 12.045], [4.397, 0.533, 11.459], [4.725, 8.106, 11.376], [1.43, 6.865, 7.153], [6.973, 1.991, 11.469], [1.761, 5.754, 6.001], [8.278, 4.638, 11.383], [0.562, 4.162, 10.075], [8.563, 4.352, 5.169], [0.943, 1.159, 14.219], [5.712, 1.647, 7.553], [4.311, 8.23, 9.794], [5.797, 2.002, 5.982], [8.733, 8.878, 11.876], [2.737, 7.598, 7.783], [9.898, 2.016, 5.474], [8.279, 2.838, 21.107], [9.753, 9.837, 22.492], [8.186, 1.655, 15.289], [9.754, 2.837, 22.492], [1.915, 8.086, 21.389], [6.539, 8.084, 19.209], [0.548, 4.585, 22.86], [3.028, 6.336, 21.104], [9.465, 2.961, 17.198], [5.749, 6.338, 20.91], [8.607, 1.088, 22.92], [3.356, 4.587, 22.918], [8.277, 6.34, 21.108], [1.622, 9.851, 17.268], [5.464, 2.814, 18.847], [0.166, 9.956, 18.678], [0.548, 8.087, 22.863], [9.634, 8.224, 18.587], [5.748, 9.837, 20.911], [2.612, 8.066, 17.298], [9.736, 0.179, 16.822], [0.085, 6.517, 18.82], [0.502, 2.836, 20.904], [5.796, 1.086, 22.867], [3.03, 2.837, 21.104], [8.608, 8.089, 22.921], [4.502, 2.836, 22.494], [1.659, 1.118, 19.222], [7.166, 1.088, 21.396], [3.355, 1.088, 22.917], [6.835, 5.876, 17.056], [3.958, 2.905, 17.401], [7.167, 4.588, 21.394], [1.565, 6.17, 17.484], [5.796, 6.268, 18.712], [5.713, 9.905, 18.756], [0.499, 9.836, 20.905], [7.041, 4.645, 19.315], [0.5, 6.337, 20.905], [8.609, 4.59, 22.92], [10.088, 1.792, 15.54], [7.164, 8.088, 21.397], [1.918, 4.585, 21.389], [1.396, 2.238, 16.9], [3.118, 4.74, 17.739], [0.332, 2.779, 18.789], [6.878, 2.94, 17.389], [4.499, 9.836, 22.495], [1.669, 8.047, 19.189], [1.89, 7.603, 15.436], [1.796, 4.272, 19.181], [8.256, 4.577, 17.665], [1.916, 1.087, 21.388], [9.753, 6.337, 22.492], [6.901, 1.134, 19.284], [5.797, 4.586, 22.864], [4.427, 1.048, 19.002], [4.5, 6.336, 22.494], [5.752, 2.836, 20.91], [3.014, 0.882, 17.553], [9.547, 1.152, 19.081], [4.559, 4.636, 19.126], [3.355, 8.087, 22.916], [4.096, 6.627, 17.635], [0.548, 1.088, 22.86], [4.096, 9.434, 17.633], [9.701, 4.665, 19.104], [6.822, 10.192, 17.16], [8.046, 1.193, 17.506], [3.027, 9.837, 21.105], [8.276, 9.838, 21.108], [5.796, 8.087, 22.87], [2.421, 2.535, 14.79], [0.378, 3.732, 14.727], [0.86, 5.785, 15.372], [2.761, 4.651, 15.631], [5.911, 3.351, 14.864], [8.174, 8.301, 15.693], [3.83, 6.885, 12.001], [9.631, 5.911, 16.796], [3.556, 1.06, 15.556]]}, "run_times": ["melt and quench of 2 cells with the learned potential PET-MAD, 64 runs (153 atoms): 3,071 to 5,132 s each on 4 vCPUs (AMD EPYC, Intel Xeon).", "r²SCAN relaxation, 125 runs (153 atoms): 310 to 4,930 s each on 16 vCPUs (AMD EPYC, Intel Xeon).", "HSE06 single point, 4 runs (153 atoms): 398 to 984 s each on 16 vCPUs (AMD EPYC, Intel Xeon).", "r²SCAN relaxation, with no result as it passed its time limit: 21,604 s on 16 vCPUs (AMD EPYC)."]}